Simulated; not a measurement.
{"formula": "La3CrS6", "space_group": "Pnnm", "property": "band gap and magnetic moments under pressure", "method": {"name": "r²SCAN, from cells of slightly less and more volume with the shape and atoms relaxed, at 0 K", "program": "dft", "known_error": "In our tests of r²SCAN on nine mostly stiff crystals without moments, the gap's dE/d ln V was on average 1.0 eV from the measured one and its dE/dP 7 meV per GPa, though a soft crystal's error per GPa can be many times that, and those tests say nothing of a magnet's slopes."}, "notes": ["The remaining notes are on the crystal's structure and ground state.", "r²SCAN can choose the wrong magnetic order, or give one to a crystal that really has none."], "caution": "The crystal's structure or ground state is in some doubt; see the notes after the results.", "values": {"gap_slope_with_pressure_meV_per_GPa": -46.8, "gap_slope_with_log_volume_eV": 3.62, "least_direct_gap_slope_with_log_volume_eV": 3.82, "log_moment_slope_with_log_volume": 0.33, "hydrostatic_bulk_modulus_GPa": 77.5}, "structure": {"cell": {"a": 13.889, "b": 16.445, "c": 3.97}, "sites": [["La", "4g", 0.2395, 0.0967, 0], ["La", "4g", 0.3223, 0.8526, 0], ["La", "4g", 0.4468, 0.2848, 0], ["Cr", "2a", 0, 0, 0], ["Cr", "2c", 0, 0.5, 0], ["S", "4g", 0.0989, 0.2449, 0], ["S", "4g", 0.1245, 0.902, 0], ["S", "4g", 0.1738, 0.4813, 0], ["S", "4g", 0.189, 0.7109, 0], ["S", "4g", 0.4221, 0.5704, 0], ["S", "4g", 0.4763, 0.0946, 0]], "relaxed_in": "r²SCAN", "starting_structure": "a calculated one from the Materials Project"}, "ground_state": {"method": "r²SCAN", "program": "dft", "energy_above_hull_meV_per_atom": 23, "band_gap_eV": 0.71, "magnetic_order": "ferromagnetic", "kind_of_order_is_decided_in_this_method": false}, "notes_on_the_results": {"notes": ["With 2% less and more volume (steps of 0.02 in ln V), and the shape and atoms relaxed, in the same magnetic order, the pressure changes by +1.62 and −1.48 GPa, which is a bulk modulus of 77.5 GPa. Each 1% of volume changes a by 0.31%, b by 0.42% and c by 0.27%.", "The r²SCAN gap changes by −73 meV when squeezed and by +72 meV when stretched, so dE/d ln V is 3.62 eV and dE/dP is −46.8 meV per GPa.", "The least direct gap changes by −77 meV when squeezed and by +76 meV when stretched, so its dE/d ln V is 3.82 eV and its dE/dP is −49.2 meV per GPa.", "The integral of the spin density's size, which is 0.36 μB per atom, changes by −0.65% when squeezed and by +0.69% when stretched, so d ln m/d ln V is 0.33. The net moment doesn't change.", "The remaining notes are on the crystal's structure and ground state.", "The magnetic order is undecided, since the lowest states are too close to rank with confidence.", "The gap depends on the order: in r²SCAN and on the same k-points, another state, with opposed spins and no net moment, has a gap that is 0.09 eV wider.", "Without a U, the gap in r²SCAN of a compound with moments on an open d shell can be several times too narrow."]}, "run_times": {"this_property": ["r²SCAN relaxation in a fixed cell, 6 runs (40 atoms, 60 k-points, spin-polarised): from 79 s (1 step) to 3.9 min (5 steps) on 16 vCPUs (Intel Xeon), summing to 16 min.", "r²SCAN single point with band energies, 3 runs (40 atoms, 60 k-points, bands at 21 k-points, spin-polarised): 64 s to 1.9 min each on 16 vCPUs (Intel Xeon), summing to 4.5 min.", "Together these used 5.4 vCPU-hours."]}}